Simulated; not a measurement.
{"formula": "CsBa2ReO6", "space_group": "R-3", "property": "refractive index and optical absorption", "method": {"name": "r²SCAN by independent particles, moved to HSE06's gap, without excitons, local fields, phonons or spin–orbit coupling", "program": "dft", "known_error": "In our tests on 54 crystals with direct gaps over 1.2 eV, it missed the refractive index measured below the gap by 3% on average, while Abbe numbers were about a quarter too high, and absorption near the edge was often only half the measured."}, "notes": ["If p, d or f levels of Re form a band edge, spin–orbit coupling mixes them, which can brighten a weak or forbidden transition, though not one that parity forbids.", "The onsets share the error of HSE06's gap. In our tests on 25 oxides of early transition metals to which it gave 2 to 4 eV, HSE06 missed the measured gap, mostly an edge of absorption, by 0.4 eV on average, and was usually too wide.", "Coordinates of k are in the reciprocal axes of the conventional cell.", "The remaining notes are on the crystal's structure and ground state.", "The gap in r²SCAN is typically 20 to 30% too narrow, by our tests."], "caution": "Some of these results are doubtful; see the notes after them.", "values": {"refractive_index_at_long_wavelengths": 2.08, "electronic_permittivity": 4.31, "refractive_index_at_589_nm": 2.17, "refractive_index_at_589_nm_by_polarisation": {"across c": 2.16, "along c": 2.18}, "birefringence_at_long_wavelengths": 0.021, "birefringence_at_589_nm": 0.024, "abbe_number": 16, "onset_of_direct_absorption_at_1_per_μm_eV": 3.7, "onset_above_band_gap_eV": 0.27, "onset_of_direct_absorption_at_10_per_μm_eV": 4.11, "direct_absorption_at_589_nm_per_μm": 0, "efficiency_of_an_ideal_solar_cell_0.5_μm_thick_by_direct_absorption_percent": 0.5}, "structure": {"cell": {"a": 6.6, "c": 14.67}, "sites": [["Cs", "3a", 0, 0, 0], ["Ba", "6c", 0, 0, 0.2665], ["Re", "3b", 0, 0, 0.5], ["O", "18f", -0.0006, 0.2311, 0.4249]], "relaxed_in": "r²SCAN", "starting_structure": "a calculated one from the Alexandria database"}, "ground_state": {"method": "r²SCAN", "program": "dft", "energy_above_hull_meV_per_atom": 65, "magnetic_order": "none"}, "notes_on_the_results": {"notes": ["Every transition is moved up by 0.96 eV, which makes the least direct gap 3.66 eV, as in HSE06. The band gap in HSE06 is 3.43 eV, and without phonons nothing is absorbed between the two.", "The transition across r²SCAN's least direct gap, at the zone-boundary point k = (0, 0.5, 1), is forbidden or nearly so: its Kane energy 2|p|²/m is under 0.01 eV. The first transition at that point whose mean Kane energy is 1 eV or more lies 0.42 eV higher.", "The polarisations' onsets lie close together: their spread, from where one reaches 1 per μm to where all do, is 0.03 eV.", "Up to 11 eV, the mean ε₂, smoothed by 0.1 eV, has peaks of 9.6 at 4.8 eV, 2.8 at 6.1 eV and 3.9 at 8.7 eV.", "Spin–orbit coupling, which is left out, narrows the least direct gap by 0.07 eV, and may move the onsets by as much."]}, "run_times": {"this_property": ["HSE06 single point with band energies (10 atoms, 4×4×4 k-mesh, bands at 1 k-point): 27 s on 16 vCPUs (Intel Xeon).", "r²SCAN single point with independent-particle optics (10 atoms, 98 k-points, 92 bands, k·p interpolation between the k-points): 45 s on 4 vCPUs (Intel Xeon).", "r²SCAN single point with independent-particle optics (10 atoms, 98 k-points, 1 k-point for the optics, 34 empty bands): 10 s on 4 vCPUs (Intel Xeon).", "Together these used 11 vCPU-minutes."]}}